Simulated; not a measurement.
{"step": "Ge–H → bare Ge + H in a nearby bond", "site": "a dangling bond on Ge, backed by two Ge and one O", "place": "0.3 Å into the Ge from interface 2, the lower (001) face of Ge under Al₂O₃", "stack": "Al₂O₃ on Ge(001)", "series": ["H that leaves one passivated site, to end in a nearby bond (at H114, a dangling bond on Ge, backed by two Ge and one O) in a stack of Al₂O₃ on Ge(001), by the charge", "the step X–H → bare X + H in a nearby bond (X is the site's own atom), at the dangling bonds in a stack of Al₂O₃ on Ge(001)"], "model": "The clean cell has 242 atoms and is 11.4 × 11.4 Å in the plane. It repeats 17 Å of Ge and 13 Å of amorphous Al₂O₃, with no vacuum. The cell is a periodic stack of 17 Å of Ge(001), at its own r²SCAN lattice in the plane, and 13 Å of amorphous Al₂O₃, of about 3.1 g/cm³. The channel's two faces have 25 Ge–O and 4 Ge–H bonds, and 2 Ge–Ge between their own atoms. The film has just enough oxygen to close every shell. The learned potentials NEP89 and PET-MAD melted the film and cooled it over about 140 ps, with restraints that kept the faces' chosen bonds, the layers and a small dipole, and kept it from crystallising. It was chosen from several such quenches for a clean gap and a weak field in the channel, in r²SCAN. r²SCAN made and undid 12 defects in it, to let it settle, and relaxed its atoms and its period. A real interface has many local structures, and this is only one model. ", "method": "Plane-wave PAW DFT in our DFT code, with waves that fade out about a cutoff of 510 eV and end at 561, the one k-point (¼, ¼, ¼) and 0.01 eV of Gaussian smearing. A model of springs sketched routes for this step, with its possible partners and the sides from which they meet. A learned potential followed those, and proposed 2 routes. The meta-GGA r²SCAN took a single point at each one's top, and relaxed the ends of each, with all atoms free in a fixed lattice. It ran a climbing-image nudged elastic band of five inner images on 2 of them, and the one with about the lowest top is given, with a preference for the named bonds and for low ends. The screened hybrid HSE06 then relaxed that route's ends and band again. The values in the double range-separated hybrid HISS are single points on HSE06's structures. The values in the GGA RPBE are single points on r²SCAN's structures. The periodic images of each stage's fitted dipole are removed by this study's own model of layered dielectrics. Every functional's start, top and end were solved with a search for lower electronic states. This is one step at one site of one model, and another mechanism can be lower. The energies have no vibrations, tunnelling or temperature.", "known_errors": "Against 10 measured activation energies of H₂'s reaction with dangling bonds and of the H's loss, with zero-point terms, HSE06 was 0.35 eV off on average (16% of their size). That missed our marks, but beat predicting no change between like cases. The others' mean misses were: HISS 0.36 eV (17%), r²SCAN 0.39 eV (18%). At the Si and Ge of a channel, its barriers counted from H₂ in the gas were on average 0.33 eV too low (21%), and its energies to free an H atom 0.48 eV too high (18%). Some of the measured barriers count from H₂ dissolved in the oxide, which could move that first error by 0.1 eV (6%) either way. Those are all in Si, SiGe, SiC or SiO₂, and no other material's, passivant's or step's energy was checked. In 162 cases drawn at random, a wider search from another seed found a top over 0.1 eV lower in r²SCAN for 11, by up to 1.05 eV (65% of its barrier). In 124 cases, VASP's r²SCAN barrier on the same structures differed by 0.01 eV on average (0.9%).", "conventions": "The reaction energy is the end's less the start's. Each is this route's own local minimum, with the reactants or the products side by side, and their lowest form can lie well under it. Atoms keep their numbers in the clean stack, but for added ones and the site's own H, which follow those, and z runs across the layers. Each near atom is given in one periodic image, so a bond may cross the cell's edge. An IAO charge is an atom's charge in our DFT code's intrinsic atomic orbitals.", "bonds_in_HSE06": {"broken": ["Ge4–H243", "Ge7–Ge15"], "formed": ["Ge7–H243", "Ge15–H243"]}, "barrier_eV": {"HSE06": 1.89, "HISS": 2.22, "r²SCAN": 1.81, "RPBE": 1.45}, "reverse_barrier_eV": {"HSE06": 0.42, "HISS": 0.48, "r²SCAN": 0.4, "RPBE": 0.36}, "reaction_energy_eV": {"HSE06": 1.48, "HISS": 1.75, "r²SCAN": 1.42, "RPBE": 1.09}, "agreement_of_the_functionals": {"spread_of_the_barrier": "0.77 eV, or 41% of HSE06's barrier", "all_give_the_reaction_energy_one_sign": true}, "paths": {"HSE06": {"distance_along_it_angstrom": [0.0, 0.8, 1.62, 2.44, 2.87, 3.74, 5.13], "uncorrected_energy_eV": [0.0, 0.21, 1.05, 0.85, 0.91, 1.89, 1.48], "lengths_angstrom": {"Ge4–H243": [1.51, 1.5, 1.55, 1.82, 1.87, 2.48, 3.59], "Ge7–Ge15": [2.41, 2.43, 2.45, 2.42, 2.42, 2.74, 3.18], "Ge7–H243": [4.27, 3.53, 3.04, 2.91, 2.64, 1.86, 1.59], "Ge15–H243": [3.41, 2.91, 2.22, 1.65, 1.62, 1.62, 1.84]}}, "r²SCAN": {"distance_along_it_angstrom": [0.0, 0.98, 1.95, 2.62, 3.6, 4.39, 5.05], "uncorrected_energy_eV": [0.0, 0.36, 0.92, 0.77, 1.82, 1.52, 1.42], "lengths_angstrom": {"Ge4–H243": [1.5, 1.51, 1.64, 1.83, 2.51, 3.13, 3.57], "Ge7–Ge15": [2.41, 2.43, 2.42, 2.41, 2.73, 3.1, 3.17], "Ge7–H243": [4.29, 3.37, 2.95, 2.76, 1.87, 1.6, 1.59], "Ge15–H243": [3.42, 2.77, 1.94, 1.64, 1.61, 1.74, 1.82]}}}, "hydrogen's_vibrations_in_r²SCAN": {"moving_atoms_with_all_others_held": ["H243"], "harmonic_modes_per_cm": {"start": [497, 802, 2214], "top": ["381i", 543, 1705], "end": [585, 769, 1769]}, "zero_point_energy_to_add_eV": {"barrier": {"H": -0.078, "D": -0.055}, "reverse_barrier": {"H": -0.054, "D": -0.038}, "reaction_energy": {"H": -0.024, "D": -0.017}}}, "rates": {"about": "Estimates as (kT/h) exp(−barrier/kT), with any zero-point term above, and with no entropy or tunnelling. They are for atoms that already lie as at that end, so the supply of a reactant isn't in them. A barrier under 0.15 eV has none, nor has a path with no top between its ends, or an end that is held or that lies over a dip. The isotope ratio is from the harmonic partition functions of the modes above. An error of 0.1 eV is a factor of 18 at 125 °C, and of 6 at 400 °C.", "forward at 125 °C": {"log10_per_second": {"HSE06": -10.0, "HISS": -14.2, "r²SCAN": -9.0, "RPBE": -4.4}, "spread_in_decades": 9.8, "rate_over_that_with_D_for_every_moving_H": 2.1}, "forward at 400 °C": {"log10_per_second": {"HSE06": -0.4, "HISS": -2.9, "r²SCAN": 0.2, "RPBE": 2.9}, "spread_in_decades": 5.8, "rate_over_that_with_D_for_every_moving_H": 1.7}, "reverse at 125 °C": {"log10_per_second": {"HSE06": 8.3, "HISS": 7.5, "r²SCAN": 8.5, "RPBE": 9.0}, "spread_in_decades": 1.5, "rate_over_that_with_D_for_every_moving_H": 1.7}, "reverse at 400 °C": {"log10_per_second": {"HSE06": 10.4, "HISS": 10.0, "r²SCAN": 10.6, "RPBE": 10.9}, "spread_in_decades": 0.9, "rate_over_that_with_D_for_every_moving_H": 1.5}}, "electrons_in_HSE06": {"gap of Ge, eV": 0.67, "start": {"iao_charges": {"H243": -0.01, "Ge4": 0.64, "Ge7": 0.84, "Ge15": -0.06}}, "top": {"iao_charges": {"H243": 0.05, "Ge4": 0.61, "Ge7": 0.88, "Ge15": 0.0}}, "end": {"iao_charges": {"H243": -0.1, "Ge4": 0.59, "Ge7": 0.99, "Ge15": 0.12}, "localised orbitals over the valence edge of Ge": [{"eV": -0.72, "spin": "both", "filling": 1.0, "largest_shares": {"Ge4": 0.12, "Ge15": 0.09, "Ge10": 0.04, "Ge23": 0.04}}]}}, "ends_in_HSE06": {"start": [{"atom": "H243", "bonds_angstrom": {"Ge4": 1.505}}, {"atom": "Ge4", "bonds_angstrom": {"H243": 1.505, "O110": 1.798, "Ge10": 2.473, "Ge15": 2.488}, "bond_angles_degrees": [98.1, 100.2, 111.9, 113.6, 115.0, 118.6]}, {"atom": "Ge7", "bonds_angstrom": {"O109": 1.828, "O117": 1.832, "Ge15": 2.414, "Ge16": 2.466}, "bond_angles_degrees": [85.8, 101.2, 109.9, 115.1, 118.2, 119.0]}, {"atom": "Ge15", "bonds_angstrom": {"Ge7": 2.414, "Ge20": 2.464, "Ge23": 2.479, "Ge4": 2.488}, "bond_angles_degrees": [99.7, 104.2, 107.0, 107.4, 108.8, 126.6]}], "end": [{"atom": "H243", "bonds_angstrom": {"Ge7": 1.589, "Ge15": 1.836}, "bond_angles_degrees": [135.8]}, {"atom": "Ge4", "bonds_angstrom": {"O110": 1.829, "Ge15": 2.631, "Ge10": 2.695}, "bond_angles_degrees": [72.5, 106.2, 106.5]}, {"atom": "Ge7", "bonds_angstrom": {"H243": 1.589, "O109": 1.796, "O117": 1.807, "Ge16": 2.443}, "bond_angles_degrees": [88.9, 99.2, 108.7, 109.6, 117.9, 129.5]}, {"atom": "Ge15", "bonds_angstrom": {"H243": 1.836, "Ge23": 2.498, "Ge20": 2.504, "Ge4": 2.631}, "bond_angles_degrees": [76.1, 101.0, 103.6, 105.4, 115.9, 139.0]}]}, "near_atoms_in_HSE06_angstrom": {"start": {"H243": [-1.38, 1.56, -1.53], "Ge15": [-0.1, 0.29, 1.36], "Ge7": [1.53, -1.05, 0.19], "O181": [-1.66, -1.16, -1.37], "O117": [1.09, -1.49, -1.53], "Ge4": [-0.93, 2.06, -0.18], "O109": [2.59, 0.24, -0.55], "Al239": [-0.52, -2.13, -2.15], "Al148": [2.06, -0.29, -2.5], "Ge20": [-1.47, -1.24, 2.71], "O110": [0.39, 3.15, -0.73], "O215": [1.0, 1.0, -3.12], "Ge23": [1.4, 1.51, 2.92], "Al218": [-3.03, -0.34, -2.0], "O173": [-3.62, 0.97, -0.98], "O121": [-2.03, 0.65, -3.48], "Ge8": [3.94, 1.21, 0.24], "Ge10": [-2.59, 3.17, 1.28], "Ge16": [2.91, -2.64, 1.48], "Al195": [-0.49, 1.01, -4.17], "Ge5": [1.52, 4.27, 0.05], "O139": [3.79, -0.05, -2.79], "O190": [-0.33, 2.77, -4.27], "O204": [-3.19, 2.98, -3.97]}, "top, those over 0.1 Å from the start": {"H243": [0.0, 0.0, 0.0], "Ge15": [-0.35, 0.48, 1.5], "Ge4": [-1.02, 2.12, -0.79], "O110": [0.41, 3.24, -0.95], "Ge10": [-2.5, 3.09, 1.19], "Ge5": [1.5, 4.31, -0.05]}, "end, those over 0.1 Å from the start": {"H243": [0.36, -0.92, 0.77], "Ge15": [-0.43, 0.62, 1.39], "Ge7": [1.75, -1.29, 0.08], "O117": [1.17, -1.57, -1.61], "Ge4": [-0.95, 2.04, -0.76], "O110": [0.44, 3.21, -0.96], "Ge10": [-2.47, 3.01, 1.25], "Ge16": [3.02, -2.77, 1.55]}}, "other_routes_in_r²SCAN": ["Its top lies 0.06 eV under the given one's, and in it Ge4–Ge15 also breaks."], "run_times": ["r²SCAN relaxation in our DFT code (242 atoms): 102 s on 16 vCPUs (AMD EPYC).", "r²SCAN single point with a search for lower states in our DFT code (242 atoms): 150 s on 16 vCPUs (AMD EPYC).", "sketches of the reaction's routes from a model of springs: 4 s on 2 vCPUs (AMD EPYC).", "searches for saddles and their ends with a learned potential, and not DFT (242 atoms): 18 s on one shared H100.", "r²SCAN single point in our DFT code, 2 runs (242 atoms): 53 to 170 s each on 16 vCPUs (AMD EPYC 9755, AMD EPYC 9R45).", "r²SCAN relaxation of a reaction's end in our DFT code, 4 runs (242 atoms): 71 to 228 s each on 16 vCPUs (AMD EPYC, AMD EPYC 9R45, Intel Xeon, Intel Xeon 6975P-C).", "r²SCAN elastic band in our DFT code, 2 runs (242 atoms): 768 to 863 s each on 32 vCPUs (AMD EPYC, AMD EPYC 9755).", "r²SCAN single point with a search for lower states in our DFT code, 3 runs (242 atoms): 13 to 14 s each on one H100.", "HSE06 relaxation in our DFT code (242 atoms): 231 s on 32 vCPUs (AMD EPYC).", "HSE06 single point with a search for lower states in our DFT code, 4 runs (242 atoms): 45 to 54 s each on one H100.", "HSE06 relaxation of a reaction's end in our DFT code, 2 runs (242 atoms): 18 to 20 s each on one H100.", "HSE06 elastic band in our DFT code (242 atoms): 120 s on one H100.", "HISS single point with a search for lower states in our DFT code, 3 runs (242 atoms): 61 to 70 s each on one H100.", "HISS single point with a search for lower states in our DFT code (242 atoms): 83 s on one H200.", "RPBE single point with a search for lower states in our DFT code, 3 runs (242 atoms): 12 to 13 s each on one H100.", "RPBE single point with a search for lower states in our DFT code (242 atoms): 232 s on 16 vCPUs (Intel Xeon).", "r²SCAN displacements of hydrogen in our DFT code, 3 runs (242 atoms): 471 to 548 s each on 16 vCPUs (AMD EPYC 9755, Intel Xeon)."]}